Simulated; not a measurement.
{"formula": "Co2VO3(PO4)", "space_group": "Cm", "property": "band gap", "method": {"name": "HSE06, without phonons or spin–orbit coupling", "program": "dft", "known_error": "In our tests on 44 magnetic insulators of 3d metals, HSE06 missed the measured gap, mostly an edge of absorption, by 0.7 eV on average, and was usually too wide."}, "notes": ["The least direct gap is taken within one spin.", "HSE06's band edges were sought on its k-mesh, at points where the ground state's bands lie at or near their edges, and where its own levels pointed to a narrower gap. So a place that symmetry doesn't fix is usually taken from those bands, and is only rough.", "Excitations within a partly filled d shell can absorb light far below this gap.", "Coordinates of k are in the reciprocal axes of the conventional cell.", "The remaining notes are on the crystal's structure and ground state.", "r²SCAN+U can choose the wrong magnetic order, or give one to a crystal that really has none."], "caution": "The crystal's structure or ground state is in some doubt; see the notes after the results.", "structure": {"cell": {"a": 6.364, "b": 8.432, "c": 4.773, "beta": 102.69}, "sites": [["Co", "4b", 0, 0.1906, 0], ["V", "2a", 0.2526, 0, 0.5962], ["P", "2a", 0.722, 0, 0.4071], ["O", "2a", 0.1181, 0, 0.2426], ["O", "2a", 0.5227, 0, 0.5426], ["O", "2a", 0.9134, 0, 0.6725], ["O", "4b", 0.2224, 0.3501, 0.2265], ["O", "4b", 0.2575, 0.171, 0.7883]], "relaxed_in": "r²SCAN+U (U = 2.3 eV on Co and 1 eV on V)", "starting_structure": "a calculated one from the Open Quantum Materials Database"}, "values": {"band_gap_eV": 3.11, "gap_type": "between opposite spins", "valence_top_at": "zone-boundary point k = (0, 1, 0.5)", "conduction_bottom_at": "Γ", "least_direct_gap_eV": 3.22, "least_direct_gap_at": "near k = (0.15, 0, −0.09)", "sizes_of_the_largest_moments_within_atomic_spheres_μB": {"Co": 2.61}}, "ground_state": {"method": "r²SCAN+U", "program": "dft", "energy_above_hull_meV_per_atom": 9, "band_gap_eV": 2.23, "magnetic_order": "ferromagnetic", "kind_of_order_is_decided_in_this_method": false}, "notes_on_the_results": {"notes": ["The valence top is in the minority spin, and the conduction bottom in the other.", "The remaining notes are on the crystal's structure and ground state.", "The magnetic order is undecided, since the lowest states are too close to rank with confidence."]}, "run_times": {"this_property": ["HSE06 single point with band energies (11 atoms, 75 k-points, bands at 9 k-points, spin-polarised): 67 s on 16 vCPUs (AMD EPYC)."]}}